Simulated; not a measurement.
{"material": "amorphous SiO₂/largely crystalline HfO₂ with an oxide layer of 50% Al and 50% Tc", "family": "dipole layers between amorphous silica and largely crystalline hafnia", "design": {"dopant": "Tc", "codopant": "Al", "share": 50}, "added_cations_1e14_per_cm2": {"Al": 3.63, "Tc": 3.63}, "method": "Learned potentials made this structure. NEP89 quenched the two films, and PET-MAD relaxed them, and then, with every mass set to 25 u, melted the middle of the stack at 5000 K, held it at 3200 K for 4.5 ps, cooled it to 1400 K in 9 ps and then to 100 K, and relaxed it. r²SCAN at 500 eV (PAW, Γ point, dipole correction) then relaxed it for up to 12 steps, towards 0.12 eV/Å. Atoms tagged 0 stayed where the potentials put them, and those tagged 2 moved as one body. The undoped stacks' and crystalline oxides' values were calculated beforehand in the DFT code, with the same PAW files. A threshold shift is the vacuum step of a blank, which is the same stack with a layer of HfO₂, less this stack's. In trials with Tc alone, no chain of bonds joined the silica to the hafnia in 8 of 11 cells. The shift of such a cell is that of two separate faces with the oxide between them, and not of a bonded gate stack.", "check_against_measurements": "This method missed its check: for six elements, differences between mean shifts were 0.32 V off, where 0.25 was allowed and predicting no change gives 0.44. That supports a large change's direction, and not its size. The other quantities are unchecked. Measured with Al alone, in other stacks: +40 mV for each 10¹⁴/cm² (Suarez-Segovia et al., IEEE Electron Device Letters), and +0.12 V for 0.56 nm of its oxide (Zheng et al., IEEE Transactions on Electron Devices, 2022). No measured shift was compared for Tc.", "limits": "There is no silicon channel, gate metal or fixed charge, and the layer was put at the interface by hand. The potentials have no explicit long-range electrostatics. PET-MAD's energies favour large dipoles more than r²SCAN's do, so it probably exaggerates differences between layers. The slab's free faces can set its gap. The melt's height is fixed by an assumed volume for each oxide, which the added thickness mostly repeats.", "note": "This is one small glass. Its step scatters from glass to glass by 0.6 to 1.2 V, depending on the layer, so only the mean of many is a prediction. A state's shares are as the DFT code divides it among the atoms, and another division would give other shares.", "zero_of_the_shifts": "The blank only adds HfO₂ to HfO₂, which should shift nothing, yet its vacuum step lies 0.26 ± 0.05 V from that of the stack with no layer, for an unknown cause. So the zero of these shifts is unsure by about that much, and those from the blank were mostly more negative than the measured ones.", "r2SCAN": {"vacuum_step_hafnia_less_silica_eV": -1.772, "slab_gap_eV": 1.396, "highest_filled_state_shares": {"Si": 0.0, "O": 0.95, "Hf": 0.05, "Al": 0.0, "Tc": 0.0}, "lowest_empty_state_shares": {"Si": 0.01, "O": 0.48, "Hf": 0.0, "Al": 0.01, "Tc": 0.5}, "threshold_shift_V": 0.172, "largest_force_left_eV_per_angstrom": 0.113, "dopants": {"Al": {"effective_coordination_number": 4.08, "oxygen_bond_angstrom": 1.781, "share_of_its_oxygens_on_Si": 0.44, "share_of_its_oxygens_on_Hf": 0.38}, "Tc": {"effective_coordination_number": 3.87, "oxygen_bond_angstrom": 1.726, "share_of_its_oxygens_on_Si": 0.06, "share_of_its_oxygens_on_Hf": 0.44}}, "Si_O_Si_bridges": 44, "oxygens_on_one_Si": 8, "O_O_bonds": 0}, "structure_from_the_learned_potentials": {"cell_angstrom": [10.5, 10.5, 30.0], "elements": "Si Si Si Si O Si O O O O O O O O Si O Si O O O O Si Si O Si O Si Si O Si O Si O O Si O O Si Si O Si O O O Si O Si O O O O O O O O Si O O O Si O O O O O O Si O O O Si O O O O Hf Hf Hf O O Hf O Hf O Hf O O Hf O O Hf Hf O O Hf Hf O O Hf Hf O O O O Hf O O Hf O Hf O O Hf O O O O O O O Hf O O O O Hf Hf O O O O O Hf Hf O O O O O O O O Hf Hf Al O O O O O Tc O O O O O O Al O O O Al O Tc Tc Tc O O O O O Al", "tags": "1011010101001010100110011001000000101001000111001101111100101101010111101222222221111221111221211111112211122121212122121112112122111222121222221111111111111111111111111111", "positions_angstrom": [[5.507, 9.857, 11.408], [0.029, 0.477, 6.077], [3.786, 1.712, 11.642], [1.382, 1.034, 9.724], [0.359, 4.674, 5.438], [9.351, 2.625, 10.86], [9.82, 3.483, 7.46], [8.48, 1.465, 11.546], [0.684, 6.24, 7.647], [7.057, 9.748, 11.759], [0.181, 1.954, 5.425], [3.672, 9.9, 7.729], [10.035, 7.581, 10.023], [10.15, 7.222, 5.449], [4.353, 3.895, 9.399], [7.643, 7.976, 5.527], [10.263, 6.288, 9.042], [6.54, 6.491, 7.325], [8.519, 3.264, 5.157], [5.204, 10.258, 9.85], [0.204, 7.793, 13.328], [5.299, 6.483, 8.336], [2.772, 0.63, 7.128], [3.126, 2.164, 13.039], [8.412, 10.396, 11.18], [7.267, 3.893, 7.379], [9.726, 9.904, 8.598], [2.026, 5.165, 10.778], [4.418, 3.445, 7.828], [9.18, 8.419, 5.953], [9.658, 9.838, 5.277], [4.358, 3.107, 6.258], [4.987, 6.878, 5.246], [2.139, 1.494, 8.356], [0.42, 3.914, 12.988], [1.559, 10.446, 6.285], [4.865, 8.386, 11.735], [0.732, 6.16, 6.017], [6.57, 6.749, 5.736], [5.221, 7.963, 8.907], [3.713, 6.039, 5.909], [9.44, 8.628, 7.572], [3.912, 6.239, 7.513], [4.569, 2.78, 10.61], [4.235, 9.23, 9.069], [2.931, 6.451, 11.163], [8.556, 4.02, 8.334], [9.779, 0.637, 7.521], [4.854, 0.604, 12.181], [1.2, 10.381, 13.835], [2.232, 6.563, 5.516], [0.257, 2.088, 10.245], [5.325, 5.244, 9.433], [9.627, 9.649, 11.852], [8.405, 3.221, 9.702], [1.41, 8.79, 13.854], [7.074, 5.351, 5.086], [8.817, 5.601, 8.657], [9.659, 3.754, 11.985], [9.993, 3.36, 5.848], [0.585, 5.361, 10.098], [2.562, 0.977, 10.823], [3.708, 4.437, 5.561], [0.637, 10.107, 9.407], [3.584, 1.677, 6.169], [1.721, 4.41, 12.184], [7.146, 3.866, 5.754], [2.824, 4.313, 9.688], [2.993, 8.752, 10.008], [8.464, 10.162, 9.563], [3.306, 7.999, 11.424], [5.812, 2.971, 5.524], [2.124, 1.448, 15.853], [0.806, 6.58, 24.861], [7.81, 6.58, 24.854], [4.31, 10.461, 23.383], [6.059, 2.626, 24.484], [7.809, 10.463, 23.385], [6.059, 4.096, 23.091], [9.561, 6.625, 22.898], [9.558, 2.625, 24.491], [7.736, 0.259, 21.236], [4.509, 9.434, 19.425], [9.494, 10.38, 19.427], [2.196, 6.828, 19.937], [6.06, 6.624, 22.898], [9.56, 4.097, 23.1], [7.877, 4.079, 19.687], [2.505, 4.877, 19.239], [5.89, 8.814, 20.673], [7.422, 6.846, 17.577], [7.81, 5.211, 23.381], [7.805, 3.773, 24.911], [0.804, 2.738, 21.068], [0.809, 5.213, 23.387], [7.675, 9.38, 19.632], [4.662, 5.309, 21.196], [7.991, 7.956, 21.067], [0.648, 3.943, 19.503], [2.471, 1.283, 20.794], [1.913, 7.416, 18.133], [1.588, 1.817, 18.914], [2.556, 1.377, 22.901], [2.558, 9.349, 23.1], [9.502, 1.455, 20.803], [0.714, 0.184, 21.221], [6.465, 10.015, 15.932], [0.807, 10.463, 23.387], [6.061, 1.373, 22.901], [6.07, 6.865, 20.869], [2.555, 6.628, 22.903], [7.886, 4.961, 14.123], [4.309, 5.212, 23.382], [3.99, 2.644, 20.429], [4.311, 6.578, 24.857], [6.116, 2.223, 16.376], [9.558, 9.348, 23.095], [4.31, 3.771, 24.909], [4.093, 7.439, 19.9], [6.06, 9.346, 23.094], [6.015, 1.607, 20.74], [4.454, 8.936, 14.624], [7.812, 5.428, 21.231], [0.808, 1.331, 24.862], [0.822, 3.399, 17.289], [9.536, 6.776, 20.616], [2.559, 2.625, 24.487], [6.072, 0.339, 19.179], [7.808, 9.022, 24.911], [0.806, 9.023, 24.912], [2.573, 9.953, 19.739], [0.746, 5.53, 21.022], [4.452, 4.322, 19.498], [2.558, 7.876, 24.488], [4.31, 9.02, 24.911], [0.809, 3.773, 24.914], [5.461, 4.306, 14.781], [7.809, 1.33, 24.86], [0.571, 8.088, 20.304], [4.308, 1.329, 24.856], [2.559, 4.098, 23.098], [9.558, 1.376, 22.904], [6.059, 7.874, 24.484], [9.558, 7.874, 24.484], [2.041, 8.725, 16.999], [4.512, 4.333, 17.36], [6.336, 8.454, 18.147], [1.829, 8.338, 15.347], [4.346, 0.296, 21.231], [8.534, 6.944, 12.542], [5.868, 3.873, 16.337], [9.518, 5.287, 19.16], [3.909, 9.186, 17.258], [7.781, 2.717, 21.144], [0.602, 2.676, 13.939], [9.414, 2.772, 19.227], [9.928, 1.27, 16.636], [9.902, 7.984, 11.741], [6.032, 7.222, 15.958], [8.758, 7.749, 18.694], [6.14, 3.147, 19.254], [0.717, 9.722, 19.525], [6.455, 5.81, 19.083], [9.001, 6.191, 14.061], [5.298, 8.834, 16.052], [0.961, 1.653, 17.143], [7.324, 4.755, 16.909], [10.499, 5.216, 13.99], [1.097, 10.057, 17.703], [8.758, 7.008, 15.573], [2.505, 8.527, 12.684], [1.833, 1.461, 13.96]]}, "structure_after_r2SCAN": {"cell_angstrom": [10.5, 10.5, 30.0], "elements": "Si Si Si Si O Si O O O O O O O O Si O Si O O O O Si Si O Si O Si Si O Si O Si O O Si O O Si Si O Si O O O Si O Si O O O O O O O O Si O O O Si O O O O O O Si O O O Si O O O O Hf Hf Hf O O Hf O Hf O Hf O O Hf O O Hf Hf O O Hf Hf O O Hf Hf O O O O Hf O O Hf O Hf O O Hf O O O O O O O Hf O O O O Hf Hf O O O O O Hf Hf O O O O O O O O Hf Hf Al O O O O O Tc O O O O O O Al O O O Al O Tc Tc Tc O O O O O Al", "tags": "1011010101001010100110011001000000101001000111001101111100101101010111101222222221111221111221211111112211122121212122121112112122111222121222221111111111111111111111111111", "positions_angstrom": [[5.52, 9.878, 11.394], [0.029, 0.477, 6.077], [3.804, 1.725, 11.597], [1.384, 1.033, 9.72], [0.359, 4.674, 5.438], [9.355, 2.632, 10.852], [9.82, 3.483, 7.46], [8.484, 1.484, 11.557], [0.684, 6.24, 7.647], [7.066, 9.765, 11.756], [0.181, 1.954, 5.425], [3.672, 9.9, 7.729], [10.048, 7.624, 9.946], [10.15, 7.222, 5.449], [4.352, 3.909, 9.381], [7.643, 7.976, 5.527], [10.263, 6.297, 9.017], [6.54, 6.491, 7.325], [8.519, 3.264, 5.157], [5.223, 10.261, 9.834], [0.193, 7.769, 13.237], [5.299, 6.483, 8.336], [2.772, 0.63, 7.128], [3.139, 2.201, 12.979], [8.415, 10.42, 11.176], [7.267, 3.893, 7.379], [9.726, 9.904, 8.598], [2.039, 5.192, 10.757], [4.418, 3.445, 7.828], [9.18, 8.419, 5.953], [9.658, 9.838, 5.277], [4.358, 3.107, 6.258], [4.987, 6.878, 5.246], [2.139, 1.494, 8.356], [0.436, 3.928, 12.951], [1.559, 10.446, 6.285], [4.872, 8.415, 11.738], [0.732, 6.16, 6.017], [6.57, 6.749, 5.736], [5.24, 7.962, 8.91], [3.713, 6.039, 5.909], [9.44, 8.628, 7.572], [3.912, 6.239, 7.513], [4.58, 2.784, 10.572], [4.258, 9.23, 9.05], [2.976, 6.451, 11.144], [8.556, 4.02, 8.334], [9.779, 0.637, 7.521], [4.878, 0.634, 12.153], [1.156, 10.385, 13.746], [2.232, 6.563, 5.516], [0.267, 2.091, 10.256], [5.327, 5.249, 9.434], [9.637, 9.674, 11.833], [8.403, 3.217, 9.7], [1.39, 8.798, 13.76], [7.074, 5.351, 5.086], [8.817, 5.601, 8.657], [9.666, 3.781, 11.958], [9.993, 3.36, 5.848], [0.588, 5.408, 10.106], [2.574, 0.966, 10.81], [3.708, 4.437, 5.561], [0.634, 10.11, 9.413], [3.584, 1.677, 6.169], [1.733, 4.446, 12.166], [7.146, 3.866, 5.754], [2.82, 4.318, 9.675], [3.013, 8.75, 9.976], [8.465, 10.185, 9.562], [3.329, 8.003, 11.387], [5.812, 2.971, 5.524], [2.232, 1.44, 15.687], [0.864, 6.639, 24.588], [7.867, 6.638, 24.581], [4.367, 10.52, 23.11], [6.116, 2.684, 24.211], [7.866, 10.522, 23.112], [6.116, 4.155, 22.818], [9.619, 6.683, 22.625], [9.616, 2.684, 24.217], [7.79, 0.326, 20.967], [4.562, 9.506, 19.202], [9.556, 10.427, 19.183], [2.265, 6.879, 19.771], [6.118, 6.682, 22.625], [9.617, 4.155, 22.827], [7.935, 4.128, 19.42], [2.556, 4.956, 18.999], [5.985, 8.874, 20.405], [7.348, 7.001, 17.253], [7.867, 5.27, 23.108], [7.862, 3.832, 24.638], [0.857, 2.797, 20.817], [0.867, 5.272, 23.113], [7.724, 9.451, 19.37], [4.718, 5.347, 20.904], [8.067, 8.019, 20.797], [0.719, 3.998, 19.255], [2.534, 1.352, 20.535], [2.013, 7.524, 17.98], [1.653, 1.883, 18.677], [2.613, 1.435, 22.628], [2.615, 9.408, 22.827], [9.554, 1.514, 20.541], [0.766, 0.248, 20.964], [6.484, 10.355, 15.87], [0.864, 10.522, 23.114], [6.118, 1.432, 22.628], [6.131, 6.92, 20.6], [2.613, 6.686, 22.63], [7.858, 5.013, 13.93], [4.366, 5.27, 23.109], [4.055, 2.704, 20.152], [4.368, 6.637, 24.583], [5.98, 2.599, 15.479], [9.615, 9.406, 22.822], [4.367, 3.829, 24.636], [4.147, 7.532, 19.734], [6.117, 9.404, 22.821], [6.065, 1.685, 20.473], [4.436, 9.444, 14.459], [7.853, 5.49, 20.948], [0.866, 1.389, 24.588], [0.852, 3.412, 17.038], [9.582, 6.81, 20.372], [2.616, 2.684, 24.214], [6.131, 0.42, 18.929], [7.865, 9.08, 24.638], [0.863, 9.082, 24.639], [2.616, 10.012, 19.522], [0.804, 5.577, 20.8], [4.51, 4.376, 19.199], [2.615, 7.934, 24.215], [4.367, 9.079, 24.637], [0.866, 3.832, 24.641], [5.101, 4.938, 14.395], [7.866, 1.389, 24.587], [0.604, 8.13, 20.078], [4.366, 1.387, 24.582], [2.616, 4.156, 22.824], [9.616, 1.435, 22.631], [6.117, 7.932, 24.211], [9.615, 7.933, 24.211], [2.105, 8.814, 16.837], [4.457, 4.383, 17.037], [6.276, 8.576, 17.871], [1.861, 8.338, 15.223], [4.416, 0.356, 20.963], [8.544, 6.968, 12.363], [5.675, 4.21, 15.782], [9.597, 5.325, 18.921], [3.916, 9.341, 17.062], [7.841, 2.787, 20.878], [0.62, 2.674, 13.877], [9.472, 2.82, 18.966], [9.99, 1.282, 16.353], [9.914, 8.019, 11.644], [6.047, 7.564, 15.582], [8.717, 7.795, 18.381], [6.202, 3.217, 18.977], [0.771, 9.768, 19.325], [6.479, 5.892, 18.779], [9.002, 6.216, 13.881], [5.327, 9.158, 15.833], [1.004, 1.671, 16.911], [7.131, 5.003, 16.44], [10.486, 5.218, 13.962], [1.127, 10.148, 17.503], [8.736, 7.084, 15.357], [2.484, 8.552, 12.6], [1.843, 1.449, 13.846]]}, "run_times": ["melt and quench of 2 cells with the learned potential PET-MAD, 64 runs (172 atoms): 3,551 to 6,414 s each on 4 vCPUs (AMD EPYC, Intel Xeon).", "r²SCAN relaxation, 128 runs (172 atoms): 168 to 1,793 s each on 16 vCPUs (AMD EPYC, Intel Xeon).", "HSE06 single point, 2 runs (172 atoms): 1,101 to 1,253 s each on 16 vCPUs (AMD EPYC, Intel Xeon)."]}